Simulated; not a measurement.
{"formula": "YCr6S8", "space_group": "R-3", "property": "band gap", "method": {"name": "HSE06, without phonons or spin–orbit coupling", "program": "dft", "known_error": "In our tests on 44 magnetic insulators of 3d metals, HSE06 missed the measured gap, mostly an edge of absorption, by 0.7 eV on average, and was usually too wide."}, "notes": ["Whether the gap is direct is judged in the zone of the magnetic cell, which is twice as large as the crystal's primitive cell and folds its bands.", "HSE06 can open a false gap in a magnetic chalcogenide, pnictide or intermetallic compound of V, Cr, Fe, Co or Ni that is really a metal, or make a real gap far too wide: in one of our tests three times the measured one.", "The remaining notes are on the crystal's structure and ground state.", "r²SCAN can give a metal moments that are too large, or that the real one lacks, and can choose the wrong order.", "r²SCAN's large moments on Cr made several metals' volumes over 5% too large in our tests.", "r²SCAN puts the magnetic metals Cr, Fe and Co too low in energy beside many of their compounds, so this crystal's energy above the hull may be too high."], "caution": "The crystal's structure or ground state is in some doubt; see the notes after the results.", "values": {"band_gap_eV": 0.19, "gap_type": "direct", "least_direct_gap_eV": 0.19}, "structure": {"cell": {"a": 9.122, "c": 11.152}, "sites": [["Y", "3a", 0, 0, 0], ["Cr", "18f", 0.0236, 0.1942, 0.3919], ["S", "6c", 0, 0, 0.2446], ["S", "18f", 0.0102, 0.3912, 0.2512]], "relaxed_in": "r²SCAN", "starting_structure": "a guess, made by putting other elements into another crystal's structure, and relaxing or resizing it with learned potentials"}, "ground_state": {"method": "r²SCAN", "program": "dft", "energy_above_hull_meV_per_atom": 79, "band_gap_eV": 0.0, "magnetic_order": "antiferromagnetic"}, "notes_on_the_results": {"notes": ["The remaining notes are on the crystal's structure and ground state.", "A non-collinear magnetic order, of which none was calculated, is likely to be lower.", "In its magnetic order, a distortion strains the crystal by up to 1.3% and shifts atoms by up to 0.07 Å, which is averaged out in the structure that is given.", "The ground state's bands, in r²SCAN, touch or overlap only slightly, and that functional can close a real gap."]}, "run_times": {"this_property": ["HSE06 single point with band energies, 4 runs (30 atoms, 3×3×3 k-mesh, spin-polarised): from 95 s (bands at 7 k-points) to 1.9 min (bands at 9 k-points) on 32 vCPUs (AMD EPYC), summing to 7.0 min.", "PBEsol+U single point, 2 runs (30 atoms, 8 k-points, spin-polarised): 20 to 21 s each on 4 vCPUs (AMD EPYC).", "PBEsol+U search for the lowest filling of the orbitals (30 atoms, 8 k-points, spin-polarised, light settings): 3.2 min on 4 vCPUs (AMD EPYC).", "Together these used 4.0 vCPU-hours."]}}